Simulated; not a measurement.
{"series": "Core levels after a step on amorphous InGaZnO₄ with 6.9 OH per nm²: MCl₄ binds at O–H and loses Cl as HCl", "what_changes": "the central atom M", "about": "These values are gathered from the members' own records, and the series may have further members that aren't given here. A pair of members is compared in the methods that have both. The methods disagree on it if two put it in opposite orders, each by more than any stated margin, and it's otherwise too close to tell if one is within that margin. Signs are counted likewise. A percentage is null where the mean size is within the margin. Agreement between methods doesn't show that they're right.", "quantities": [{"quantity": "Cl 2p3/2 binding energy from the clean face's vacuum level, in eV", "methods_and_checks": ["Plane-wave PAW DFT in VASP 6.6.1, as the difference of total energies with and without a core hole, corrected on a surface for the hole's periodic images. Each functional takes the same structure, which r²SCAN+rVV10 in our DFT code relaxed, mostly from a learned potential's proposal. Each element's binding energies are tied to one measured line, so the functionals' agreement on their size shows little, and it's their changes between members that test them. The runs have a frozen core, and on our test molecules r²SCAN's 2p shifts of Al, Si, P and S were on average 6 to 7% larger than all-electron PySCF's, by up to 0.6 eV, and some metals' were off by as large a share or more. A small shift whose initial- and final-state parts nearly cancel can be off by a larger one. A member with unlike atoms of an element gives the sort that its note names. Unless the quantity names an element, that atom can be of another element from one member to the next, as the one that binds comes first. Outside metals each face has its own zero, its vacuum level, so a change of binding energy between faces includes that of their potentials, and spectra wouldn't show it as it stands. Members can differ in their site and coverage, and their own records have the known errors."], "members": [{"member": "Hf", "note": "2p3/2 of Cl in Cl3Hf, bonded to Hf, and to Ga of the surface; its own record has a doubt; its sort is unchecked against measurements", "r²SCAN": 203.99, "HSE06": 204.04, "PBEsol": 203.89}, {"member": "Ti", "note": "2p3/2 of Cl in Cl3Ti, bonded to Ti, and to Ga of the surface; its own record has a doubt; its sort is unchecked against measurements", "r²SCAN": 204.13, "HSE06": 204.22, "PBEsol": 204.06}], "agreement": {"margin": 0.1, "all methods": {"on_each_member's_sign": {"agree": 2, "disagree": 0}, "on_each_pair's_order": {"agree": 1, "disagree": 0}}, "HSE06 against r²SCAN": {"on_each_member's_sign": {"agree": 2, "disagree": 0}, "on_each_pair's_order": {"agree": 1, "disagree": 0}, "mean_difference": 0.07, "mean_absolute_difference_as_percent_of_the_mean_size": 0.0, "mean_absolute_difference_in_changes_between_members_as_percent_of_their_mean_size": 28.6}, "PBEsol against r²SCAN": {"on_each_member's_sign": {"agree": 2, "disagree": 0}, "on_each_pair's_order": {"agree": 1, "disagree": 0}, "mean_difference": -0.085, "mean_absolute_difference_as_percent_of_the_mean_size": 0.0, "mean_absolute_difference_in_changes_between_members_as_percent_of_their_mean_size": 21.4}}}, {"quantity": "shift from the substrate's own line, of a surface atom that the species has changed, in eV", "methods_and_checks": ["Plane-wave PAW DFT in VASP 6.6.1, as the difference of total energies with and without a core hole, corrected on a surface for the hole's periodic images. Each functional takes the same structure, which r²SCAN+rVV10 in our DFT code relaxed, mostly from a learned potential's proposal. Each element's binding energies are tied to one measured line, so the functionals' agreement on their size shows little, and it's their changes between members that test them. The runs have a frozen core, and on our test molecules r²SCAN's 2p shifts of Al, Si, P and S were on average 6 to 7% larger than all-electron PySCF's, by up to 0.6 eV, and some metals' were off by as large a share or more. A small shift whose initial- and final-state parts nearly cancel can be off by a larger one. A member with unlike atoms of an element gives the sort that its note names. Unless the quantity names an element, that atom can be of another element from one member to the next, as the one that binds comes first. Outside metals each face has its own zero, its vacuum level, so a change of binding energy between faces includes that of their potentials, and spectra wouldn't show it as it stands. Members can differ in their site and coverage, and their own records have the known errors."], "members": [{"member": "Hf", "note": "1s of surface O bonded to Ga, and to Hf of the species; its own record has a doubt; its sort is unchecked against measurements", "r²SCAN": 1.1, "HSE06": 1.13, "PBEsol": 1.03}, {"member": "Ti", "note": "1s of surface O bonded to Ga, and to Ti of the species; its own record has a doubt; its sort is unchecked against measurements", "r²SCAN": 1.3, "HSE06": 1.35, "PBEsol": 1.2}], "agreement": {"margin": 0.1, "all methods": {"on_each_member's_sign": {"agree": 2, "disagree": 0}, "on_each_pair's_order": {"agree": 1, "disagree": 0}}, "HSE06 against r²SCAN": {"on_each_member's_sign": {"agree": 2, "disagree": 0}, "on_each_pair's_order": {"agree": 1, "disagree": 0}, "mean_difference": 0.04, "mean_absolute_difference_as_percent_of_the_mean_size": 3.3, "mean_absolute_difference_in_changes_between_members_as_percent_of_their_mean_size": 10.0}, "PBEsol against r²SCAN": {"on_each_member's_sign": {"agree": 2, "disagree": 0}, "on_each_pair's_order": {"agree": 1, "disagree": 0}, "mean_difference": -0.085, "mean_absolute_difference_as_percent_of_the_mean_size": 7.1, "mean_absolute_difference_in_changes_between_members_as_percent_of_their_mean_size": 15.0}}}]}